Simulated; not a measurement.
{"formula": "CoSb3", "space_group": "Im-3", "property": "the gap in a hybrid made for molecules, with unscreened exchange at long range", "method": {"name": "a long-range corrected hybrid, starting from the crystal as relaxed in r²SCAN", "program": "dft", "settings": {"hybrid": "LC-wPBE"}, "run_in": "LC-ωPBE", "as_run": ["The DFT code calculated the crystal as relaxed in r²SCAN, with no atom moved, in LC-ωPBE, which has no exact exchange at short range and 100% at long range, on PBE."], "in_general": "CAM-B3LYP (Yanai et al., 2004) and LC-ωPBE (Vydrov and Scuseria, 2006) lack a crystal's screening. Spin–orbit coupling and zero-point motion are left out. Allowing for those, in our tests CAM-B3LYP's gaps were 1 to 3 eV too wide in semiconductors and main-group oxides, and LC-ωPBE's 4 to 5, reaching 5 and 7 with partly filled d shells. CAM-B3LYP was within about 1 eV in alkali halides and alkaline-earth fluorides. The DFT code gives the levels and the moments. Our own scripts find the band edges, taking levels between the k-mesh's points from a like hybrid of shorter range.", "caveats": ["If this gap lies between the filled and the empty d levels of Co, a hybrid may overstate it, since in pyrite HSE06 sets such levels over 1 eV farther apart than GW does (Zhang and Jiang, 2021, Front. Chem. 9, 747972)."]}, "notes": ["The DFT code calculated the crystal as relaxed in r²SCAN, with no atom moved, in LC-ωPBE, which has no exact exchange at short range and 100% at long range, on PBE."], "structure": {"cell": {"a": 9.056}, "sites": [["Co", "8c", 0.25, 0.25, 0.25], ["Sb", "24g", 0, 0.1586, 0.334]], "relaxed_in": "r²SCAN", "starting_structure": "a measured one from the Crystallography Open Database"}, "values": {"band_gap_by_LC-ωPBE_in_eV": 4.34}, "notes_on_the_results": {"notes": ["Band gap (LC-ωPBE): 4.34 eV, indirect, from Γ to P. The least direct gap is 4.53 eV, at Γ. If this gap lies between the filled and the empty d levels of Co, a hybrid may overstate it, since in pyrite HSE06 sets such levels over 1 eV farther apart than GW does (Zhang and Jiang, 2021, Front. Chem. 9, 747972). r²SCAN's own gap is 0.43 eV, and direct."]}, "run_times": {"this_calculation": ["LC-ωPBE single point (16 atoms, 4×4×4 k-mesh): 99 s on 16 vCPUs (AMD EPYC).", "The DFT code, double-range-separated hybrid single point with band energies (16 atoms, 4×4×4 k-mesh, bands at 4 k-points): 2.1 min on 16 vCPUs (AMD EPYC).", "Together these used 61 vCPU-minutes."]}}